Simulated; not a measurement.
{"material": "P3₁21 GeO₂(10-10) on Fm-3m Au(111)", "what": "A dielectric film's permittivity, and the inverse capacitance of its ideal interface, calculated in r²SCAN+rVV10", "check_against_measurements": "The interface capacitance from this method failed its check against measurements, so it is only an ideal, abrupt interface's and shouldn't be taken for a real device's. On six measured capacitors it did worse than guessing, being about 60 m²/F too low for two of amorphous Al₂O₃, for which sapphire stood in, and from 7 too low to 9 too high for the others. The permittivities were far better than guessing, but also missed the bars that were set beforehand: the static one through a few crystals with soft modes, and the electronic one narrowly.", "cell": {"method": "Both lattices are from r²SCAN+rVV10 in VASP, and the electrode is strained to fit the film. This is the pair's smallest fit, whose faces needn't be those that would grow. The learned potential PET-MAD, with D3's dispersion, relaxed 32 placings and chose the endings and how the two lie. r²SCAN+rVV10 in our DFT code then relaxed the stack to 0.01 eV/Å, within any symmetry that it nearly had, and with the electrode's last 3 Å held where that potential left it. The DFT runs have no spin. It wasn't searched for unstable modes, and nothing tests whether the two would react.", "film": {"bulk_lattice_lengths_A": [4.927, 4.927, 5.651], "atoms": 45, "thickness_between_outer_atoms_A": 19.6, "plane_at_the_interface_before_relaxing": "2 O"}, "electrode": {"bulk_lattice_lengths_A": [4.112, 4.112, 4.112], "atoms": 20, "thickness_between_outer_atoms_A": 10.0, "plane_at_the_interface_before_relaxing": "4 Au", "strain_in_the_plane": "−2.1% and −2.8%"}, "shortest_distance_across": "2.10 Å, from the electrode's Au to the film's O"}, "definitions": "The permittivity is along the film's normal. For a film of thickness t, 1/C per area is t/(ε ε₀) plus this one interface's inverse capacitance, and a capacitor's other interface adds its own. t counts from where the film would begin if all its atoms had the density of its middle, and each Å by which that plane is moved into the film adds 11.29/ε m²/F. A negative value only means that the film acts thinner than t. The added oxide thickness is the same quantity in Å of SiO₂. The electrode's imperfect screening is included. A small part of that, the Fermi level's rise within its bands, was worked out from its levels outside the program. Here t counts from 1.25 Å above the electrode's highest atom. Our DFT code's own output counts t from the input's dielectric_boundary, midway between the two sides, and lacks that small part, so it prints another value.", "with_relaxed_ions": {"method": "r²SCAN+rVV10, on 5×5 k-points with 0.15 eV of Gaussian smearing. A charged sheet over the film draws in 3×10¹² electrons per cm², and the values come from a straight line through the potential's change in the film. The ions relax in its field, at 0 K, with the film free along its normal and in shear but clamped in its plane. Constant forces cancel those that the first relaxation left.", "program": "Our DFT code (PAW, 500 eV)", "known_error": "The permittivity was a median of 4% from measurements at room temperature, on 39 crystals, but four of the five measured above 30 came out 18 to 110% too high. The inverse capacitance failed its check, and in trials on about 40 stacks a thicker film, a tighter relaxation or an electrode's finer k-mesh moved it by up to 0.8 m²/F, but for one that then fell into another structure.", "errors_from_the_lines_bend_and_any_leak_alone": {"permittivity": 0.03, "inverse_capacitance_m2_per_F": 0.1}, "static_permittivity": 6.44, "inverse_interface_capacitance_m2_per_F": -1.7, "added_oxide_thickness_A": -0.6}, "with_frozen_ions": {"method": "r²SCAN+rVV10, on 5×5 k-points with 0.15 eV of Gaussian smearing. A charged sheet over the film draws in 3×10¹² electrons per cm², and the values come from a straight line through the potential's change in the film. The ions are frozen.", "program": "Our DFT code (PAW, 500 eV)", "known_error": "The permittivity was 5% too high on average, against 36 measured crystals. This inverse capacitance wasn't compared with measurements. A k-mesh twice as fine moved it by up to 0.3 m²/F on ten electrodes. VASP repeated it within 0.5 on five of the six stacks that had a value in both codes.", "errors_from_the_lines_bend_and_any_leak_alone": {"permittivity": 0.01, "inverse_capacitance_m2_per_F": 0.2}, "electronic_permittivity": 2.99, "inverse_interface_capacitance_m2_per_F": -3.5, "added_oxide_thickness_A": -1.2}, "bulk_crystal": {"method": "The dielectric response of the film's bulk crystal in r²SCAN+rVV10, along the film's normal, at 0 K and in a fixed cell", "program": "our DFT code", "known_error": "Against measurements, the electronic value was 5% too high on average (41 crystals). The static one was a median of 5% off (43), but up to 60% too high where a mode is soft, and over three times too high in rutile.", "pressure_at_this_lattice_GPa": -0.1, "static_permittivity": 6.02, "electronic_permittivity": 2.99}, "structure": {"about": "As relaxed above. The first 45 atoms are the film's.", "cell_in_the_plane_A": [[4.927, 0.0], [0.0, 5.651]], "symbols": "O Ge O O O Ge Ge O O O Ge O O O Ge Ge O O O Ge O O O Ge Ge O O O Ge O O O Ge Ge O O O Ge O O O Ge Ge O O Au Au Au Au Au Au Au Au Au Au Au Au Au Au Au Au Au Au Au Au", "positions_A": "3.14 0.47 37.49; 3.82 1.82 36.61; 3.66 3.30 37.51; 0.55 1.39 36.24; 1.39 4.35 36.11; 3.04 4.63 36.57; 0.59 5.60 35.20; 3.89 4.99 35.05; 3.12 2.23 35.06; 1.26 0.46 33.69; 2.33 1.85 33.57; 1.44 3.31 33.21; 3.46 1.42 32.32; 4.13 4.31 31.88; 0.86 3.82 31.65; 3.31 0.06 31.22; 1.68 5.18 30.93; 1.04 2.40 30.64; 3.93 0.57 29.67; 0.02 1.94 29.30; 3.97 3.34 28.94; 1.05 1.44 27.99; 1.68 4.31 27.62; 3.33 3.82 27.39; 0.87 0.05 26.94; 4.14 5.22 26.71; 3.52 2.43 26.36; 1.49 0.55 25.39; 2.49 1.94 25.04; 1.50 3.34 24.70; 3.51 1.46 23.72; 4.14 4.33 23.39; 0.86 3.83 23.15; 3.33 0.06 22.68; 1.68 5.20 22.44; 1.05 2.42 22.12; 3.95 0.55 21.13; 0.03 1.94 20.79; 3.96 3.35 20.48; 1.13 1.46 19.52; 1.72 4.36 18.95; 3.39 3.79 18.89; 0.96 0.18 18.33; 4.19 5.24 18.22; 3.63 2.39 17.90; 2.33 5.09 6.00; 3.97 5.09 8.52; 3.10 0.87 10.96; 2.22 5.13 13.39; 3.78 5.19 15.79; 2.33 2.27 6.00; 3.97 2.27 8.52; 3.10 3.69 10.96; 2.21 2.28 13.45; 3.81 2.39 15.81; 4.79 0.86 6.00; 1.51 0.86 8.52; 0.64 2.28 10.97; 4.69 0.91 13.45; 1.35 0.93 16.01; 4.79 3.68 6.00; 1.51 3.68 8.52; 0.63 5.11 10.99; 4.67 3.71 13.39; 1.34 3.76 15.81"}, "run_times": ["structure search with the learned potential PET-MAD and D3 (65 atoms): 235 s on 16 vCPUs (AMD EPYC).", "r²SCAN+rVV10 relaxation of the stack in our DFT code (65 atoms): 314 s on 16 vCPUs (AMD EPYC).", "r²SCAN+rVV10 gating of the stack with frozen ions in our DFT code (65 atoms): 387 s on 16 vCPUs (AMD EPYC).", "r²SCAN+rVV10 gating of the stack with relaxed ions in our DFT code (65 atoms): 1,672 s on 16 vCPUs (AMD EPYC).", "r²SCAN+rVV10 dielectric response of the bulk crystal in our DFT code (9 atoms): 50 s on 16 vCPUs (AMD EPYC)."]}